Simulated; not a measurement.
{"formula": "Ba5Re3O15Br", "space_group": "P6_3cm", "property": "band gap under pressure", "method": {"name": "r²SCAN, from cells of slightly less and more volume with the shape and atoms relaxed, at 0 K", "program": "dft", "known_error": "In our tests of r²SCAN on nine mostly stiff crystals without moments, the gap's dE/d ln V was on average 1.0 eV from the measured one and its dE/dP 7 meV per GPa, though a soft crystal's error per GPa can be many times that."}, "notes": ["The slopes leave out spin–orbit coupling, which can change them.", "The remaining notes are on the crystal's structure and ground state.", "The gap in r²SCAN is typically 20 to 30% too narrow, by our tests."], "caution": "Some of these results are doubtful; see the notes after them.", "structure": {"cell": {"a": 11.018, "c": 7.823}, "sites": [["Ba", "4b", "1/3", "2/3", 0], ["Ba", "6c", 0.2672, 0, 0.2403], ["Re", "6c", 0.3923, 0, 0.7947], ["O", "6c", 0.2994, 0, 0.6154], ["O", "12d", 0.1301, 0.5523, 0.2558], ["O", "12d", 0.1311, 0.3903, 0.9348], ["Br", "2a", 0, 0, 0.472]], "relaxed_in": "r²SCAN", "starting_structure": "a measured one from the Crystallography Open Database"}, "values": {"gap_slope_with_pressure_meV_per_GPa": 14.6, "gap_slope_with_log_volume_eV": -0.85, "least_direct_gap_slope_with_log_volume_eV": -0.75, "hydrostatic_bulk_modulus_GPa": 58.3}, "ground_state": {"method": "r²SCAN", "program": "dft", "energy_above_hull_meV_per_atom": 0, "band_gap_eV": 3.07, "band_gap_with_spin_orbit_eV": 3.03, "magnetic_order": "none"}, "notes_on_the_results": {"notes": ["With 2% less and more volume (steps of 0.02 in ln V), and the shape and atoms relaxed, the pressure changes by +1.24 and −1.09 GPa, which is a bulk modulus of 58.3 GPa. Each 1% of volume changes a by 0.33% and c by 0.35%.", "The r²SCAN gap changes by +18 meV when squeezed and by −16 meV when stretched, so dE/d ln V is −0.85 eV and dE/dP is 14.6 meV per GPa.", "The least direct gap changes by +16 meV when squeezed and by −14 meV when stretched, so its dE/d ln V is −0.75 eV and its dE/dP is 12.9 meV per GPa.", "A slope of under 1 eV in the volume is within the method's error, so even its sign is unsure."]}, "run_times": {"this_property": ["r²SCAN relaxation in a fixed cell, 7 runs (48 atoms, 80 k-points): from 44 s (3 steps) to 81 s (6 steps) on 16 vCPUs (AMD EPYC), summing to 6.3 min.", "r²SCAN single point with band energies, 3 runs (48 atoms, bands at 20 k-points): from 25 s (12 k-points) to 31 s (3×3×3 k-mesh) on 16 vCPUs (AMD EPYC), summing to 85 s.", "Together these used 2.1 vCPU-hours."]}}